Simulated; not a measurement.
{"formula": "Si2ON2", "space_group": "Cmc2_1", "property": "the elastic constants, and the bulk, shear and Young's moduli, in HSE06+D3", "method": {"name": "small strains in HSE06, starting from the crystal as relaxed in HSE06+D3", "program": "dft", "run_in": "HSE06+D3", "as_run": ["The DFT code strained the relaxed crystal in HSE06+D3. Its stresses are corrected for a coarse k-mesh by runs of r²SCAN+rVV10."], "in_general": "The crystal is relaxed in HSE06, with D3 dispersion if its ground state is in HSE06+D3 or has layers, chains or molecules, and strained slightly along each independent direction, in its magnetic order. Each cell's atoms are relaxed on a coarse k-mesh, and r²SCAN's change of stress on a fine one corrects for that, except in magnetic, correlated or nearly gapless insulators. The moduli are Hill's means at 0 K. The DFT code relaxes the crystal and each strained cell's atoms, and gives the stresses. Our own scripts combine them and fit the constants."}, "notes": ["The DFT code strained the relaxed crystal in HSE06+D3. Its stresses are corrected for a coarse k-mesh by runs of r²SCAN+rVV10."], "values": {"bulk_modulus_in_HSE06+D3_in_GPa": 123, "shear_modulus_in_HSE06+D3_in_GPa": 101, "Young's_modulus_in_HSE06+D3_in_GPa": 237}, "structure": {"cell": {"a": 8.831, "b": 5.451, "c": 4.823}, "sites": [["Si", "8b", 0.1758, 0.1529, 0], ["O", "4a", 0, 0.2206, 0.056], ["N", "8b", 0.2152, 0.1247, 0.6536]], "relaxed_in": "HSE06+D3", "starting_structure": "a measured one from the Crystallography Open Database"}, "notes_on_the_results": {"notes": ["Elastic constants in GPa (atoms relaxed under strains of about 1%, x along a and y in the plane of a and b): C₁₁ = 307, C₁₂ = 62.9, C₁₃ = 42.2, C₂₂ = 227, C₂₃ = 21.8, C₃₃ = 331, C₄₄ = 144, C₅₅ = 63.5, C₆₆ = 78.5.", "A polycrystal, by Hill's mean: bulk modulus 123 GPa, shear modulus 101 GPa, Young's modulus 237 GPa, Poisson's ratio 0.18.", "Held at HSE06+D3's lattice and not its own, and with its atoms relaxed, r²SCAN+rVV10 gives a bulk modulus of 119 GPa and a shear modulus of 100 GPa."]}, "run_times": {"this_calculation": ["r²SCAN+rVV10 relaxation in a fixed cell for the elastic constants, 7 runs (10 atoms, 160 k-points): from 7 s (4 steps) to 10 s (5 steps) on 16 vCPUs, summing to 63 s.", "HSE06+D3 relaxation in a fixed cell for the elastic constants, 6 runs (10 atoms, 36 k-points, 3 steps): 6 to 11 s each on 16 vCPUs, summing to 46 s.", "r²SCAN+rVV10 single point for the elastic constants, 12 runs (10 atoms): from 5 s (36 k-points) to 9 s (160 k-points) on 4 vCPUs (AMD EPYC), summing to 76 s.", "Together these used 34 vCPU-minutes."]}}